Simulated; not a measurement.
{"formula": "BiSnSbO6", "space_group": "P-31c", "property": "lattice thermal conductivity", "of": {"temperature_K": 300}, "method": {"name": "the phonons' Boltzmann equation with three-phonon, four-phonon and isotope scattering, and wave-like tunnelling between branches, on forces from r²SCAN", "program": "The DFT code, phono3py 4.13 and FourPhonon 1.3, with our own scripts for the force constants", "known_error": "In our test of r²SCAN near 300 K on 44 crystals that are bonded in three dimensions, it lay typically 13% above single crystals' measured values and 50% above polycrystals', and one in ten was off by a factor of 2."}, "notes": ["The crystal is taken as perfectly ordered, and any mixing of its elements on one kind of site, as in a solid solution, would usually lower the conductivity, and greatly if their masses differ widely.", "The conductivity is a mean over directions, for the perfect lattice as it is at 0 K, whether or not that survives to this temperature.", "The force constants were fitted to the forces in 78 randomly displaced supercells, with Born charges found by perturbation theory with r²SCAN.", "The strongest bonds set the cubic forces' share, which says little of a loosely held atom.", "The carriers' medians are weighted by the heat that each mode carries, and that of the free path needn't be the product of the other two. These medians follow whichever modes still carry the heat, so more scattering can raise them.", "Branches are counted from the lowest at each wavevector.", "The phonons' mesh has 405 wavevectors, and a listed mode's share of the heat is that of all its equivalent wavevectors together. The modes nearest Γ also stand for the longer waves that the mesh misses, so their shares, and those of the lowest frequencies, depend on the mesh.", "Tunnelling between branches is in the conductivity, and is left out of the shares of the heat and of the medians.", "Wavevectors q are in the reciprocal axes of the conventional cell.", "The vibrations are calculated without spin–orbit coupling, which can shift them with such heavy atoms.", "The remaining notes are on the crystal's structure and ground state.", "With spin–orbit coupling a gap in r²SCAN is usually too narrow, so it needn't be nearer the real one than the gap without."], "values": {"conductivity_W_per_m_K": 5.8, "conductivity_by_axis_W_per_m_K": {"a": 6.2, "b": 6.2, "c": 5.0}, "isotopically_pure_conductivity_W_per_m_K": 5.9, "conductivity_in_100_nm_grains_W_per_m_K": 4.3, "conductivity_by_axis_within_one_100_nm_grain_W_per_m_K": {"a": 4.6, "b": 4.6, "c": 3.7}, "frequency_below_which_heat_is_carried_in_100_nm_grains_cm-1": {"50%": 81, "90%": 339}, "percent_of_heat_by_the_lowest_three_branches_in_100_nm_grains": 42, "lattice_thermal_diffusivity_mm2_per_s": 2.5, "isochoric_heat_capacity_MJ_per_m3_K": 2.32, "heat_carriers": {"median_free_path_nm": 23, "median_speed_km_per_s": 2.3, "median_lifetime_ps": 11, "percent_of_heat_capacity_that_carries_half_the_heat": 1.8}, "frequency_below_which_heat_is_carried_cm-1": {"50%": 61, "90%": 286}, "percent_of_heat_by_frequency_cm-1": {"0 to 50": 36, "50 to 100": 34, "100 to 150": 8, "150 to 200": 6, "200 to 250": 3, "250 to 300": 5, "300 to 350": 2, "350 to 400": 0, "400 to 450": 1, "450 to 500": 2, "over 500": 3}, "percent_of_heat_by_branch": {"1": 21, "2": 16, "3": 17, "4": 4, "5": 6, "6": 2, "7 to 54": 34}, "modes_that_carry_the_most_heat": [{"branch": 3, "at": "q = (1/9, 0, 0)", "equivalent_wavevectors": 6, "frequency_cm-1": 48, "speed_km_per_s": 5.7, "lifetime_ps": 22, "percent_of_heat": 6.2}, {"branch": 1, "at": "q = (1/9, 0, 1/5)", "equivalent_wavevectors": 12, "frequency_cm-1": 28, "speed_km_per_s": 2.5, "lifetime_ps": 54, "percent_of_heat": 5.0}, {"branch": 3, "at": "q = (1/9, 0, 1/5)", "equivalent_wavevectors": 12, "frequency_cm-1": 57, "speed_km_per_s": 5.0, "lifetime_ps": 14, "percent_of_heat": 4.9}, {"branch": 1, "at": "q = (1/9, 0, 0)", "equivalent_wavevectors": 6, "frequency_cm-1": 21, "speed_km_per_s": 2.4, "lifetime_ps": 76, "percent_of_heat": 3.9}, {"branch": 2, "at": "q = (1/9, 0, 1/5)", "equivalent_wavevectors": 12, "frequency_cm-1": 31, "speed_km_per_s": 3.1, "lifetime_ps": 26, "percent_of_heat": 3.6}, {"branch": 1, "at": "q = (1/9, 0, 2/5)", "equivalent_wavevectors": 12, "frequency_cm-1": 39, "speed_km_per_s": 2.3, "lifetime_ps": 41, "percent_of_heat": 2.4}, {"branch": 3, "at": "q = (0, 0, 1/5)", "equivalent_wavevectors": 2, "frequency_cm-1": 31, "speed_km_per_s": 4.5, "lifetime_ps": 38, "percent_of_heat": 2.0}, {"branch": 2, "at": "q = (1/9, 0, 0)", "equivalent_wavevectors": 6, "frequency_cm-1": 27, "speed_km_per_s": 3.2, "lifetime_ps": 20, "percent_of_heat": 1.7}], "heat_capacity_weighted_anharmonic_linewidth_percent_of_frequency": 1.3, "cubic_forces_at_classical_thermal_displacements_percent_of_harmonic": 14, "four_phonon_percent_of_heat_carrying_phonons_scattering": 8, "tunnelling_percent_of_conductivity": 7}, "structure": {"cell": {"a": 5.359, "c": 9.925}, "sites": [["Bi", "2b", 0, 0, 0], ["Sn", "2c", "1/3", "2/3", 0.25], ["Sb", "2d", "2/3", "1/3", 0.25], ["O", "12i", 0.0104, 0.3699, 0.6395]], "relaxed_in": "r²SCAN", "starting_structure": "a calculated one from the Alexandria database"}, "ground_state": {"method": "r²SCAN", "program": "dft", "energy_above_hull_meV_per_atom": 29, "magnetic_order": "none"}, "notes_on_the_results": {"notes": ["The conductivity would be 10% higher without four-phonon scattering, and unchanged in the relaxation-time approximation.", "Our own correction for the longest sound waves, which phono3py's mesh samples poorly, gives 11% of the conductivity.", "The grains' walls are taken to scatter every phonon. The conductivity in grains includes 0.39 W/(m K) of tunnelling, which was calculated again with the walls' scattering added to the modes' widths. The values by axis within one grain include tunnelling.", "Tunnelling isn't calculated again for the mean values without four-phonon scattering and with one isotope of each element, but is held at 0.39 W/(m K).", "By the fitted force constants, the lowest optical mode at Γ is 79 cm⁻¹, moving the atoms mostly perpendicular to c, with 99% of its kinetic energy on Bi; and the lowest mode of the waves that double the cell, at M, is 45 cm⁻¹, with 59% of its kinetic energy on Bi, 21% on Sn and 11% on Sb. A mode can be low because its atoms are heavy, so these shares needn't show which atom is held most loosely.", "A separate calculation of its harmonic spectrum, by frozen waves, found no imaginary mode at its own wavevectors.", "The remaining notes are on the crystal's structure and ground state.", "Without spin–orbit coupling, a wide gap in r²SCAN of an oxide of Bi is typically within about 10% of the measured edge of absorption."]}, "run_times": {"this_property": ["Drawing of randomly displaced supercells: 2 s on 4 vCPUs (AMD EPYC).", "r²SCAN single point, 76 runs: from 8 s (54 atoms, 2×2×2 k-mesh) to 22 s (90 atoms, 2×2×2 k-mesh) on 16 vCPUs (AMD EPYC), summing to 18 min.", "r²SCAN single point, 6 runs (54 atoms, 6 k-points): 16 to 22 s each on 4 vCPUs (AMD EPYC), summing to 1.9 min.", "r²SCAN DFPT permittivity and Born charges with their ground state (18 atoms, 48 k-points, further k-points of its own for the field's response): 30 s on 16 vCPUs (AMD EPYC).", "phono3py and FourPhonon, phonon Boltzmann transport with three-phonon scattering and randomly sampled four-phonon processes, after a fit of force constants to given forces (18 atoms, 405 three-phonon q-points): 4.1 min on 16 vCPUs (AMD EPYC).", "Together these used 6.1 vCPU-hours."]}}